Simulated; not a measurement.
{"formula": "Cr2WF8", "space_group": "P-1", "property": "effective masses", "method": {"name": "r²SCAN+U without spin–orbit coupling or phonons, as the bare bands' conductivity masses, averaged over each edge's carriers at 300 K", "program": "The DFT code and BoltzTraP2 26.3.1"}, "notes": ["A carrier's mass is the harmonic mean over directions.", "The distance to the next band is the least at one k-point, among the states within 0.1 eV of the edge.", "Spin–orbit coupling on its heavy atoms can change the masses markedly.", "The moments are held in their order, which a real crystal may have lost at 300 K. Another order, even of nearly the same energy, can halve or double a heavy mass.", "Values are capped at 50 mₑ. A heavier mass is only rough, and the interpolation's noise can make it far too light.", "These masses can depend strongly on the U, and with the same U two codes differed by a quarter in one of our tests. Real carriers in such a crystal may hop as small polarons, which are left out.", "The remaining notes are on the crystal's structure and ground state.", "The gap in r²SCAN+U may be too narrow, but a U on Mo or W can also open a gap in a crystal that is really a metal.", "The magnetic orders were compared without spin–orbit coupling, which is strong on W, and can change which is lowest.", "r²SCAN+U can choose the wrong magnetic order, or give one to a crystal that really has none."], "caution": "Some of these results are doubtful; see the notes after them.", "values": {"electron_mass_mₑ": "over 50", "electron_masses_by_direction_mₑ": {"along b": "over 50", "along a": "over 50", "normal to the ab plane": "over 50"}, "electron_density_of_states_mass_mₑ": 27, "effective_density_of_conduction_states_at_300_K_per_cm3": 3.4e+21, "distance_to_the_next_conduction_band_of_its_spin_eV": 0.69, "hole_mass_mₑ": 16, "hole_masses_by_direction_mₑ": {"at 18° from c": 7.3, "at 18° from the normal to the ac plane": 21, "at 7° from the normal to the bc plane": "over 50"}, "hole_density_of_states_mass_mₑ": 17, "effective_density_of_valence_states_at_300_K_per_cm3": 1.7e+21, "distance_to_the_next_valence_band_of_its_spin_eV": 0.0}, "structure": {"cell": {"a": 4.01, "b": 5.866, "c": 6.536, "alpha": 68.66, "beta": 87.91, "gamma": 88.51}, "sites": [["Cr", "2i", 0.2386, 0.3516, 0.3919], ["W", "1a", 0, 0, 0], ["F", "2i", 0.2319, 0.1049, 0.6984], ["F", "2i", 0.2438, 0.6898, 0.1423], ["F", "2i", 0.2618, 0.6368, 0.6028], ["F", "2i", 0.2535, 0.1806, 0.1366]], "relaxed_in": "r²SCAN+U (U = 1 eV on Cr and 3 eV on W)", "starting_structure": "a calculated one from the Alexandria database"}, "ground_state": {"method": "r²SCAN+U", "program": "dft", "energy_above_hull_meV_per_atom": 191, "magnetic_order": "antiferromagnetic"}, "notes_on_the_results": {"notes": ["Electrons: 86 mₑ along b, 270 along a and 2300 normal to the ab plane, with a harmonic mean of 190. Their density-of-states mass, with all bands and valleys, is 26.6 mₑ. At the edge's own wavevector, the next band of its spin lies 0.72 eV higher. Among the states within 0.1 eV of the edge, that vertical distance falls to about 0.69 eV.", "Holes: 7.32 mₑ at 18° from c, 21.0 at 18° from the normal to the ac plane and 130 at 7° from the normal to the bc plane, with a harmonic mean of 15.6. Their density-of-states mass, with all bands and valleys, is 16.7 mₑ. At the edge's own wavevector, the next band of its spin lies 0.18 eV lower. Among the states within 0.1 eV of the edge, that vertical distance falls to zero.", "The gap of these bands, 1.33 eV, is well under HSE06's, 2.27, but HSE06 can overstate the gaps of such compounds, so either may be the nearer.", "The magnetic cell is twice as large as the crystal's primitive cell. That folds the bands, so the next band can be the same one, brought from another wavevector.", "The remaining notes are on the crystal's structure and ground state.", "The lowest calculated mixture of competing phases rests on the fitted energy of W, with which that metal's compounds are usually off by 0.1 eV for each of its atoms, and seldom by over 0.3. Alloys and other metal-rich compounds of W are left out in r²SCAN+U, and one of them might lower the mixture."], "on_the_method": {"known_error": "We have no test on magnets or on bands as narrow as its electrons' and holes', whose masses depend strongly on the functional and the U, and whose real carriers often hop as small polarons."}}, "run_times": {"this_property": ["r²SCAN+U single point with band energies, 6 runs (22 atoms, 150 k-points, spin-polarised): from 24 s (bands at 1 k-point) to 57 s (bands at 320 k-points) on 16 vCPUs (AMD EPYC), summing to 4.0 min.", "BoltzTraP2, band interpolation and Boltzmann transport (22 atoms, 6 bands, 461 irreducible k-points): 10 s on 4 vCPUs (AMD EPYC).", "Together these used 65 vCPU-minutes."]}}